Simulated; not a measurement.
{"formula": "SrLa3Bi4", "space_group": "P2/c", "property": "plasma frequency and Fermi velocity", "method": {"name": "r²SCAN+rVV10", "program": "The DFT code and BoltzTraP2 26.3.1", "known_error": "In our tests on 28 metals, its plasma frequencies missed the measured ones by 13% in the median and were mostly too high, most of all in the magnets Fe and FeSn, at 1.7 and 2.6 times the measured."}, "notes": ["BoltzTraP2 interpolated the bands from 780 irreducible k-points. The sums over the Fermi surface are at 300 K, without spin–orbit coupling. The plasma frequency is Drude's, unscreened. All electrons are taken to have one mean free path λ, which isn't calculated. Correlations that make electrons heavier are left out."], "caution": "The crystal's structure or ground state is in some doubt; see the notes after the results.", "values": {"plasma_frequency_eV": 2.33, "rms_fermi_velocity_1e5_m_per_s": 3.51, "resistivity_times_mean_free_path_1e-16_ohm_m2": 35.3, "lowest_plasma_frequency_eV": 2.18, "highest_plasma_frequency_eV": 2.45, "resistivity_times_mean_free_path_along_best_axis_1e-16_ohm_m2": 32.4, "resistivity_times_mean_free_path_along_worst_axis_1e-16_ohm_m2": 40.8}, "structure": {"cell": {"a": 8.159, "b": 9.433, "c": 8.157, "beta": 109.55}, "sites": [["Sr", "2e", 0, 0.124, 0.25], ["La", "2e", 0, 0.6263, 0.25], ["La", "2f", 0.5, 0.3742, 0.25], ["La", "2f", 0.5, 0.8762, 0.25], ["Bi", "4g", 0.2517, 0.3789, 0.5039], ["Bi", "4g", 0.2578, 0.1292, 0.9988]], "relaxed_in": "r²SCAN+rVV10", "starting_structure": "a calculated one from the Alexandria database"}, "ground_state": {"method": "r²SCAN+rVV10", "program": "dft", "energy_above_hull_meV_per_atom": 54, "magnetic_order": "none"}, "notes_on_the_results": {"notes": ["The plasma frequency is 2.45 eV at 12° from [101], 2.34 at 12° from [10−1] and 2.18 along b, with a root mean square of 2.33. On their own k-mesh, these sums have 0.62 states per eV and atom at the Fermi level.", "The resistivity times λ is 32.4 × 10⁻¹⁶ Ω m² at 10° from [101], 33.8 at 10° from [10−1] and 40.8 along b, with a harmonic mean of 35.3.", "The remaining notes are on the crystal's structure and ground state.", "Spin–orbit coupling takes the ground state's density of states at the Fermi level from 0.59 to 0.42 per eV per atom. So large a change may come from a sharp peak, and is then unreliable."]}, "run_times": {"this_property": ["r²SCAN+rVV10 single point with band energies, 7 runs (16 atoms, 72 k-points): from 23 s (bands at 46 k-points) to 2.1 min (bands at 780 k-points) on 16 vCPUs, summing to 7.5 min.", "BoltzTraP2, band interpolation and Boltzmann transport, 4 runs (16 atoms, 8 bands): from 2 s (294 irreducible k-points) to 5 s (780 irreducible k-points) on 4 vCPUs, summing to 14 s.", "Together these used 2.0 vCPU-hours."]}}